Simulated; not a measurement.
{"formula": "PdGe2", "space_group": "Cmce", "property": "optical response and colour of a metal", "method": {"name": "r²SCAN", "program": "dft", "known_error": "In our tests on 21 metals, its reflectance near 633 nm missed the measured one by 4 percentage points in the median, but by 19 to 28 in copper, TiN and AuAl₂, and in an earlier test by 38 in VN."}, "notes": ["The spectrum is that of independent particles, without local fields or spin–orbit coupling. The free electrons' damping isn't calculated, but taken as 0.1 eV. The transitions between bands are smeared by 0.1 eV, and their lifetimes, which would smooth peaks and dips, are left out.", "A reflectance is a flat surface's at normal incidence, and the colour is that of its mirror reflection in daylight. They and ε are means over polarisations. The film is free-standing and has that mean ε, and the sunlight is AM1.5G. The sphere is far smaller than the wavelength, and a value for a range is a mean over photon energy. The dip is the lowest clear local minimum from 390 to 750 nm, and its place is only rough.", "The lowest plasmon is taken as the first energy at which ε₁ rises through zero with an ε₂ under 2, or under 5 if that zero is sharp. The strongest peak of energy loss can lie far higher. Over 8 eV ε₁ often grazes zero, so the plasmon can be many eV wide, and another zero could have counted. Its energy hasn't been tested against measurement."], "caution": "The crystal's structure or ground state is in some doubt; see the notes after the results.", "structure": {"cell": {"a": 11.619, "b": 5.998, "c": 5.989}, "sites": [["Pd", "8d", 0.1173, 0, 0], ["Ge", "8e", 0.25, 0.2442, 0.25], ["Ge", "8f", 0, 0.1493, 0.3495]], "relaxed_in": "r²SCAN", "starting_structure": "a calculated one from the Alexandria database"}, "values": {"unscreened_plasma_energy_of_free_electrons_eV": 5.07, "least_unscreened_plasma_energy_over_polarisations_eV": 3.42, "polarisation_of_plasmon_and_onset": "along c", "lowest_plasmon_eV": 17.4, "interband_onset_eV": null, "reflectance_percent": {"450 nm": 63, "550 nm": 60, "633 nm": 60, "650 nm": 60}, "permittivity_at_633_nm": {"ε1": 0.33, "ε2": 30}, "dip_in_reflectance": {"wavelength_nm": 740, "reflectance_percent": 58}, "interband_ε2": {"0.5 eV": 59, "0.75 eV": 39, "1 eV": 37, "1.25 eV": 33, "1.5 eV": 28, "2 eV": 29, "3 eV": 18, "5 eV": 8.7}, "colour_CIELAB": {"L*": 82, "a*": 0, "b*": -2, "C*": 2}, "sunlight_absorbed_by_an_opaque_piece_percent": 37, "daylight_through_a_10_nm_film_percent": 15, "width_of_hyperbolic_range_eV": 0.0, "absorption_of_a_small_sphere_in_water_um2_per_um3": {"400 to 700 nm": 11, "700 to 1350 nm": 4.4}, "mean_interband_ε2_from_800_to_2500_nm": 37}, "ground_state": {"method": "r²SCAN", "program": "dft", "energy_above_hull_meV_per_atom": 137, "magnetic_order": "none"}, "notes_on_the_results": {"notes": ["The free electrons' plasma energy is 5.07 eV (3.4 along a, 5.7 along b and 5.7 along c). The plasmon is given for light polarised along c, where the crystal conducts best. That polarisation's ε₁ first rises through zero at 1.52 eV, but with an ε₂ of 30 that is too damped to count as a plasmon. The lowest zero that is sharp, or has little loss, is the plasmon at 17.40 eV.", "For light polarised along c, the ε₂ of the transitions between bands is already over 1 at 0.3 eV, the lowest energy that is looked at, so no onset is given. A clear window, in which it stays under 1 just above the plasmon, is looked for only where the plasmon lies under 5 eV.", "At 633 nm, by axis, ε is 6.8 + 27i along a, −0.71 + 29i along b and −5.2 + 34i along c. Depending on the polarisation, it reflects 55% along a, 60% along b and 64% along c, a contrast of 9 points.", "The absorption of a small sphere of it in water has no strong, clear peak between 0.5 and 5 eV, but rises to 61 μm² per μm³ by 5 eV. The sphere's plasmon needs ε₁ near −3.5 and a small ε₂.", "From 0.80 eV to 1.68 eV, ε₁ is negative for one polarisation and positive for another, and that is the widest of several such stretches. But to count as hyperbolic it has to be larger in size than ε₂ in both, and no such range is 0.05 eV wide. Within that stretch it comes nearest at 1.55 eV, where ε is 4.3 + 27i along a, −4.5 + 27i along b and 0.97 + 30i along c.", "The remaining notes are on the crystal's structure and ground state.", "Another structure of this formula, one built by analogy with a form of PtGe₂, in space group Pnnm, lies 32 meV per atom below the crystal."]}, "run_times": {"this_property": ["r²SCAN single point with independent-particle optics (12 atoms, 300 k-points, 177 bands, k·p interpolation between the k-points): 4.4 min on 4 vCPUs (Intel Xeon)."]}}